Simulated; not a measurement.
{"formula": "TiRu3O8", "space_group": "Immm", "property": "pair of antisites", "of": {"defect": "Ru and Ti on each other's sites", "charge": 0}, "method": {"name": "r²SCAN supercell, relaxed in a fixed cell", "program": "dft", "known_error": "It wasn't checked against measurement; in seven tests a larger cell changed it by up to 0.34 eV, and may change it by more where the two atoms aren't neighbours or leave their sites."}, "notes": ["Those differ slightly, which adds to the error of any difference between the runs, and can by itself fail a check.", "Two nearby atoms of unlike elements, from among Ru and Ti, were exchanged in an antiferromagnetic supercell of 96 atoms that repeats every 11.0 Å, and all atoms were relaxed in the fixed cell.", "An element's sites are numbered in the order in which the structure lists them.", "The remaining notes are on the crystal's structure and ground state.", "Without a U, r²SCAN can turn an insulating oxide or halide with moments into a metal.", "r²SCAN can give a metal moments that are too large, or that the real one lacks, and can choose the wrong order."], "caution": "The crystal's structure or ground state is in some doubt; see the notes after the results.", "structure": {"cell": {"a": 5.901, "b": 6.562, "c": 6.548}, "sites": [["Ti", "2a", 0, 0, 0], ["Ru", "2b", 0, 0.5, 0.5], ["Ru", "4f", 0.2579, 0.5, 0], ["O", "4g", 0, 0.3082, 0], ["O", "4h", 0, 0.2101, 0.5], ["O", "8m", 0.2402, 0, 0.2002]], "relaxed_in": "r²SCAN", "starting_structure": "an ordered model of a disordered alloy, made by putting other elements into a structure from the Materials Project or the Crystallography Open Database and relaxing it with the learned potential PET-OMat"}, "values": {"energy_to_exchange_two_nearby_atoms_eV": -0.03}, "ground_state": {"method": "r²SCAN", "program": "dft", "energy_above_hull_meV_per_atom": 43, "magnetic_order": "antiferromagnetic", "kind_of_order_is_decided_in_this_method": false}, "notes_on_the_results": {"notes": ["The cheapest pair is Ru2–Ti (3.62 Å), whose exchange takes −0.03 eV. Since that is below zero, the crystal is lower with some atoms exchanged than in this order.", "The mean distance to the atoms that were nearest to each site goes from 1.97 to 1.97 Å with Ti on Ru2's site (6 O, which end at 1.86 to 2.08 Å) and from 1.96 to 1.97 Å with Ru on Ti's site (6 O).", "The exchanged atoms' moments: Ru −0.8 μB, against −1.0 on its own site. Each is counted in a sphere whose size follows the atom's shortest bond, so part of a change can come from that. It has a net moment of 0.33 μB.", "A learned potential (PET-OMat) gave DFT its first guesses. It finds the crystal itself ready to distort, which may be its own error, so it didn't look for other minima, and one may be lower. Also relaxed: Ru1–Ti (2.95 Å), 0.07 eV higher; Ru2–Ti (3.57 Å), 0.16 eV higher. Part of that comparison is only on the relaxation's coarser k-points.", "The remaining notes are on the crystal's structure and ground state.", "The magnetic order is undecided, since the lowest states are too close to rank with confidence.", "The ground state leaves out spin–orbit coupling, which is strong on Ru, and can change or remove the moments, and with them the order and any gap."]}, "run_times": {"this_property": ["The learned potential PET-OMat, relaxations of a supercell with an antisite pair (96 atoms, 3 defect positions): 2.0 min on 16 vCPUs (AMD EPYC).", "r²SCAN relaxation in a fixed cell, 5 runs (96 atoms, 16 k-points, spin-polarised): from 1.8 min (5 steps) to 9.9 min (11 steps) on 16 vCPUs (AMD EPYC), summing to 23 min.", "r²SCAN single point, 10 runs (spin-polarised): from 34 s (24 atoms, 768 k-points) to 2.0 min (96 atoms, 16 k-points) on 16 vCPUs (AMD EPYC), summing to 15 min.", "r²SCAN single point (24 atoms, 64 k-points, spin-polarised): 20 s on 4 vCPUs (AMD EPYC).", "r²SCAN single point, 2 runs (96 atoms, 192 k-points, spin-polarised): 7.6 to 8.1 min each on 32 vCPUs (AMD EPYC).", "r²SCAN single point, with its SCF unconverged (96 atoms, 16 k-points, spin-polarised): 20 min on 16 vCPUs (AMD EPYC).", "r²SCAN single point (96 atoms, 16 k-points, spin-polarised): 20 min on 32 vCPUs (AMD EPYC).", "Together these used 35 vCPU-hours.", "Its runs, timed or not, include those on the perfect crystal."]}}